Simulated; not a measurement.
{"formula": "SrPd2Si2", "space_group": "I4/mmm", "property": "Bader charges", "method": {"name": "r²SCAN, with Bader's analysis of the density", "program": "our DFT code", "known_error": "In our tests on over 100 crystals, our DFT code's and VASP's mean charges of an element differed by 0.01 e in the median, and by about 0.3 e at most, in perchlorates, where our DFT code's match a calculation with all the electrons."}, "notes": ["A Bader charge is not an oxidation state: in a salt it's usually smaller, and in an alloy it also counts how the atoms share the space.", "Our own script averages the atoms' charges, and gives any maximum of the density on a bond between two like atoms of a non-metal or metalloid to those atoms.", "Electrons between the atoms, as in an electride, count as an atom's unless the density has a maximum there."], "values": {"mean_charges_e": {"Sr": 1.39, "Pd": -0.75, "Si": 0.06}, "mean_basin_volumes_Å3": {"Sr": 17.2, "Pd": 20.3, "Si": 17.4}}, "structure": {"cell": {"a": 4.314, "c": 9.947}, "sites": [["Sr", "2a", 0, 0, 0], ["Pd", "4d", 0, 0.5, 0.25], ["Si", "4e", 0, 0, 0.3732]], "relaxed_in": "r²SCAN", "starting_structure": "a calculated one from the Materials Project"}, "ground_state": {"method": "r²SCAN", "program": "our DFT code", "energy_above_hull_meV_per_atom": 0, "magnetic_order": "none"}, "run_times": {"this_property": ["Our DFT code, r²SCAN single point with Bader charges (5 atoms, 972 k-points): 14 s on 4 vCPUs (Intel Xeon)."]}}